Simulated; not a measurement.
{"formula": "C10H6Cl6CoN2", "space_group": "P-4b2", "property": "phonon spectrum", "method": {"name": "harmonic phonons by finite displacements in r²SCAN+rVV10", "program": "The DFT code for the forces and phonopy 4.13 for the interpolation, with our own scripts for the force constants and sums", "known_error": "In our tests of r²SCAN on magnetic insulators, mostly with a U, the highest optical frequency at Γ, without any longitudinal shift, was typically 1% from the measured one and at worst 35% (17 crystals), and the entropy, which lacks the spins' part, up to 22% too low (4)."}, "notes": ["The force constants are from frozen waves at 8 distinct wavevectors, on a superlattice that is at least 7 Å across.", "Its magnetic state has less symmetry than its space group, as has any distortion that comes with it, which can split modes, and where it makes two kinds of one named point, the softer is listed.", "The LO–TO splitting is from Born charges and ε∞ found by perturbation theory with PBEsol+U, on the crystal as relaxed in PBEsol+U, with a U of 3.32 eV on Co, so the longitudinal modes and the highest frequency are less sure than the rest.", "The sums over the modes are given whether or not the crystal survives to each temperature, and leave out anharmonicity, thermal expansion and the spins' part.", "An instability between the calculated wavevectors could be missed, as could a weak one to a uniform strain.", "The Debye temperature is that of a Debye spectrum with the same mean frequency, and can lie far from the usual one, which rests on the sound waves.", "The dispersion's lines are in the reciprocal axes of the conventional cell, and run from Γ up to the wave that doubles the primitive cell. A point with * is interpolated, which is least sure for the lowest branches, and can make a real mode imaginary. At ζ = 0 the longitudinal modes have their shift for that direction. On a superlattice under 10 Å across, a low mode with * can be off by half or more, as one was in our test of HfVGe. The moments make some equivalent directions unlike. Each line is only one of those, and its indices don't say which. Only the lowest and the highest modes are listed, and … stands for the rest.", "The remaining notes are on the crystal's structure and ground state.", "Without a U, the gap in r²SCAN+rVV10 of a compound with moments on an open d shell can be several times too narrow.", "r²SCAN+rVV10 can choose the wrong magnetic order, or give one to a crystal that really has none."], "caution": "Some of these results are doubtful; see the notes after them.", "values": {"has_imaginary_modes": null, "highest_frequency_cm-1": 3207, "optical_frequencies_at_gamma_cm-1": [26, 27, 43, 43, 44, 47, 51, 51, 59, 60, 60, 62, 65, 72, 72, 100, 105, 108, 112, 117, 120, 135, 135, 146, 147, 150, 152, 163, 164, 169, 174, 189, 193, 196, 196, 198, 200, 210, 212, 214, 215, 223, 224, 225, 229, 234, 241, 242, 245, 247, 247, 399, 399, 400, 401, 402, 404, 405, 406, 451, 452, 452, 454, 475, 475, 481, 482, 529, 529, 529, 530, 696, 696, 696, 698, 698, 698, 699, 699, 826, 830, 830, 835, 887, 888, 888, 889, 916, 917, 918, 919, 934, 934, 935, 935, 1041, 1042, 1043, 1046, 1121, 1123, 1124, 1125, 1126, 1126, 1128, 1134, 1191, 1192, 1192, 1195, 1300, 1302, 1302, 1302, 1327, 1329, 1329, 1330, 1435, 1437, 1437, 1440, 1448, 1448, 1449, 1450, 1574, 1576, 1576, 1578, 1595, 1596, 1596, 1599, 3201, 3201, 3202, 3202, 3204, 3204, 3204, 3206, 3207, 3207, 3207, 3207], "frequencies_at_zone_boundary_cm-1": {"X": [17, 17, 28, 28, 39, 39, 42, 42, 45, 45, 54, 54, 59, 59, 62, 62, 69, 69, 105, 105, 106, 106, 120, 120, 136, 136, 146, 146, 152, 152, 163, 163, 172, 172, 192, 192, 193, 193, 204, 204, 210, 210, 216, 216, 222, 222, 228, 228, 237, 237, 246, 246, 248, 248, 399, 399, 401, 401, 403, 403, 405, 405, 452, 452, 454, 454, 475, 475, 481, 481, 529, 529, 530, 530, 696, 696, 697, 697, 698, 698, 699, 699, 828, 828, 833, 833, 888, 888, 889, 889, 917, 917, 918, 918, 934, 934, 935, 935, 1042, 1042, 1044, 1044, 1122, 1122, 1124, 1124, 1127, 1127, 1131, 1131, 1191, 1191, 1193, 1194, 1301, 1301, 1302, 1302, 1328, 1328, 1330, 1330, 1436, 1436, 1440, 1440, 1448, 1448, 1450, 1450, 1575, 1575, 1577, 1577, 1596, 1596, 1598, 1598, 3201, 3201, 3202, 3202, 3204, 3204, 3206, 3206, 3207, 3207, 3207, 3207], "M": [19, 19, 27, 27, 37, 37, 38, 38, 49, 49, 56, 56, 60, 60, 62, 62, 69, 69, 106, 106, 106, 106, 118, 118, 136, 136, 147, 147, 151, 151, 163, 163, 171, 171, 193, 193, 197, 197, 199, 199, 211, 211, 214, 214, 224, 224, 227, 227, 238, 238, 244, 244, 247, 247, 399, 399, 402, 402, 403, 403, 404, 404, 453, 453, 453, 453, 475, 475, 481, 481, 529, 529, 529, 529, 696, 696, 697, 697, 698, 698, 699, 699, 828, 828, 832, 832, 888, 888, 888, 888, 918, 918, 918, 918, 934, 934, 935, 935, 1043, 1043, 1043, 1043, 1122, 1122, 1124, 1124, 1128, 1128, 1131, 1131, 1192, 1192, 1193, 1193, 1301, 1301, 1302, 1302, 1328, 1328, 1330, 1330, 1437, 1437, 1439, 1439, 1448, 1448, 1450, 1450, 1575, 1575, 1577, 1577, 1597, 1597, 1597, 1597, 3202, 3202, 3202, 3202, 3204, 3204, 3205, 3205, 3207, 3207, 3207, 3207], "A": [53, 53, 59, 59, 77, 77, 84, 84, 93, 93, 97, 97, 102, 102, 108, 108, 109, 109, 117, 117, 117, 117, 133, 133, 152, 152, 153, 153, 159, 159, 182, 182, 190, 190, 191, 191, 209, 209, 217, 217, 222, 222, 224, 224, 225, 225, 229, 229, 242, 242, 249, 249, 256, 256, 399, 399, 400, 400, 402, 402, 402, 402, 451, 451, 452, 452, 482, 482, 490, 490, 533, 533, 534, 534, 696, 696, 697, 697, 701, 701, 703, 703, 818, 818, 819, 819, 891, 891, 893, 893, 923, 923, 925, 925, 937, 937, 939, 939, 1040, 1040, 1040, 1040, 1120, 1120, 1121, 1121, 1122, 1122, 1122, 1122, 1188, 1188, 1189, 1189, 1301, 1301, 1302, 1302, 1326, 1326, 1327, 1327, 1436, 1436, 1437, 1437, 1446, 1446, 1447, 1447, 1572, 1572, 1572, 1572, 1594, 1594, 1595, 1595, 3201, 3201, 3202, 3202, 3203, 3203, 3203, 3203, 3206, 3206, 3207, 3207], "R": [53, 53, 59, 59, 78, 78, 83, 83, 94, 94, 97, 97, 100, 100, 107, 107, 111, 111, 117, 117, 118, 118, 131, 131, 152, 152, 153, 153, 159, 159, 182, 182, 188, 188, 193, 193, 209, 209, 216, 216, 220, 220, 225, 225, 227, 227, 229, 229, 241, 241, 248, 248, 256, 256, 399, 399, 400, 400, 402, 402, 402, 402, 451, 451, 452, 452, 482, 482, 489, 489, 533, 533, 534, 534, 696, 696, 697, 697, 701, 701, 703, 703, 818, 818, 819, 819, 891, 892, 893, 893, 923, 923, 925, 925, 936, 937, 939, 939, 1039, 1039, 1041, 1041, 1120, 1120, 1120, 1121, 1121, 1121, 1123, 1123, 1188, 1188, 1189, 1189, 1301, 1301, 1302, 1302, 1326, 1326, 1328, 1328, 1436, 1436, 1437, 1437, 1446, 1446, 1447, 1447, 1572, 1572, 1573, 1573, 1594, 1594, 1595, 1595, 3201, 3201, 3201, 3201, 3203, 3203, 3203, 3203, 3206, 3207, 3207, 3207], "Z": [54, 54, 55, 61, 78, 79, 82, 84, 93, 96, 96, 97, 99, 100, 104, 109, 110, 112, 117, 117, 118, 119, 126, 136, 151, 152, 153, 153, 159, 159, 182, 182, 188, 189, 190, 196, 208, 212, 215, 216, 218, 220, 223, 224, 225, 228, 230, 231, 241, 243, 248, 249, 252, 259, 398, 400, 400, 400, 402, 402, 402, 403, 451, 452, 452, 452, 481, 482, 487, 492, 533, 533, 533, 534, 696, 696, 697, 697, 700, 701, 702, 704, 818, 818, 818, 819, 891, 891, 892, 894, 923, 923, 923, 926, 936, 937, 939, 939, 1039, 1040, 1040, 1041, 1120, 1120, 1120, 1121, 1121, 1122, 1122, 1125, 1188, 1189, 1189, 1189, 1301, 1301, 1302, 1302, 1326, 1326, 1327, 1328, 1436, 1436, 1437, 1437, 1446, 1447, 1447, 1447, 1572, 1572, 1572, 1573, 1594, 1594, 1595, 1595, 3201, 3201, 3202, 3202, 3202, 3203, 3203, 3203, 3206, 3207, 3207, 3207]}, "dispersion_cm-1": {"(ζ, 0, 0)": {"ζ = 0": [0, 0, 0, 26, 27, 43, 43, 44, 47, 51, 51, 59, 60, 60, 62, 65, 72, 72, "…", 3206, 3207, 3207, 3207, 3207], "ζ = 1/4*": [9, 16, 21, 23, 28, 42, 43, 44, 47, 49, 53, 56, 58, 60, 62, "…", 3206, 3207, 3207, 3207, 3207], "ζ = 1/2": [17, 17, 28, 28, 39, 39, 42, 42, 45, 45, 54, 54, 59, 59, 62, 62, 69, 69, 105, 105, 107, 107, 120, 120, 136, 136, 146, 146, "…", 3204, 3204, 3205, 3205, 3207, 3207, 3207, 3207]}, "(ζ, ζ, 0)": {"ζ = 0": [0, 0, 0, 26, 27, 43, 43, 44, 47, 51, 51, 59, 60, 60, 62, 65, 72, "…", 3206, 3207, 3207, 3207, 3207], "ζ = 1/4*": [12, 15, 22, 31, 33, 40, 41, 43, 44, 52, 53, 55, 56, 60, 62, "…", 3205, 3205, 3207, 3207, 3207, 3207], "ζ = 1/2": [19, 19, 27, 27, 37, 37, 38, 38, 49, 49, 56, 56, 60, 60, 62, 62, 69, 69, 106, 106, 106, 106, 118, 118, 136, 136, 147, 147, 151, 151, "…", 3202, 3202, 3204, 3204, 3205, 3205, 3207, 3207, 3207, 3207]}, "(0, 0, ζ)": {"ζ = 0": [0, 0, 0, 26, 27, 43, 43, 44, 47, 51, 51, 59, 60, 60, 62, 65, 72, 72, "…", 3204, 3204, 3206, 3207, 3207, 3207, 3207], "ζ = 1/4*": [37, 38, 46, 53, 59, 59, 67, 68, 75, 81, 84, 84, 85, 89, 93, 93, "…", 3203, 3203, 3203, 3204, 3207, 3207, 3207, 3207], "ζ = 1/2": [54, 54, 55, 61, 78, 79, 82, 84, 93, 96, 96, 97, 99, 100, 104, 109, 110, "…", 3203, 3203, 3203, 3206, 3207, 3207, 3207]}}, "density_of_states": {"bin_width_cm-1": 200, "percent_of_modes": [25, 13, 12, 5, 11, 11, 5, 11, 0, 0, 0, 0, 0, 0, 0, 0, 8]}, "mean_frequency_cm-1": 854, "mean_frequency_by_element_cm-1": {"Co": 172, "C": 852, "N": 735, "H": 1670, "Cl": 194}, "debye_temperature_of_the_mean_frequency_K": 1638, "widest_gap_cm-1": 1602, "branch_groups": [{"branches": 54, "range_cm-1": [0, 259], "kinetic_energy_percent": {"Cl": 56, "C": 25, "Co": 11}}, {"branches": 8, "range_cm-1": [398, 406], "kinetic_energy_percent": {"Cl": 42, "C": 41}}, {"branches": 4, "range_cm-1": [451, 454], "kinetic_energy_percent": {"C": 46, "Cl": 40}}, {"branches": 4, "range_cm-1": [475, 492], "kinetic_energy_percent": {"C": 48, "N": 37, "H": 14}}, {"branches": 4, "range_cm-1": [529, 534], "kinetic_energy_percent": {"C": 86, "H": 12}}, {"branches": 8, "range_cm-1": [696, 704], "kinetic_energy_percent": {"C": 42, "N": 36, "H": 18}}, {"branches": 4, "range_cm-1": [818, 835], "kinetic_energy_percent": {"C": 86, "Cl": 12}}, {"branches": 4, "range_cm-1": [887, 894], "kinetic_energy_percent": {"H": 59, "C": 40}}, {"branches": 4, "range_cm-1": [916, 926], "kinetic_energy_percent": {"H": 74, "C": 26}}, {"branches": 4, "range_cm-1": [934, 939], "kinetic_energy_percent": {"H": 68, "C": 32}}, {"branches": 4, "range_cm-1": [1039, 1046], "kinetic_energy_percent": {"C": 82}}, {"branches": 8, "range_cm-1": [1120, 1134], "kinetic_energy_percent": {"C": 55, "H": 32, "N": 11}}, {"branches": 4, "range_cm-1": [1188, 1195], "kinetic_energy_percent": {"H": 49, "C": 49}}, {"branches": 4, "range_cm-1": [1300, 1302], "kinetic_energy_percent": {"C": 50, "H": 34, "N": 16}}, {"branches": 4, "range_cm-1": [1326, 1330], "kinetic_energy_percent": {"H": 46, "C": 44, "N": 10}}, {"branches": 8, "range_cm-1": [1435, 1450], "kinetic_energy_percent": {"C": 51, "H": 36, "N": 12}}, {"branches": 4, "range_cm-1": [1572, 1578], "kinetic_energy_percent": {"C": 79, "N": 11}}, {"branches": 4, "range_cm-1": [1594, 1599], "kinetic_energy_percent": {"C": 85, "H": 10}}, {"branches": 12, "range_cm-1": [3201, 3207], "kinetic_energy_percent": {"H": 92}}], "zero_point_energy_meV_per_atom": 158.8, "vibrational_free_energy_meV_per_atom": {"50 K": 158, "100 K": 157, "200 K": 148, "298 K": 135, "600 K": 69, "1000 K": -60}, "vibrational_entropy_J_per_K_mol_atoms": {"50 K": 1.9, "100 K": 5.2, "200 K": 10.8, "298 K": 15.3, "600 K": 26.0, "1000 K": 36.0}, "isochoric_heat_capacity_J_per_K_mol_atoms": {"50 K": 3.2, "100 K": 6.4, "200 K": 10.0, "298 K": 12.6, "600 K": 17.9, "1000 K": 21.1}, "isochoric_specific_heat_at_298_K_J_per_g_K": 0.739, "mean_on_site_force_constant_N_per_m": {"Co": 121, "C": 753, "N": 625, "H": 232, "Cl": 130}, "rms_displacement_along_one_axis_at_298_K_Å": null, "rms_displacement_along_one_axis_at_0_K_Å": null, "rms_displacement_by_axis_at_298_K_Å": null}, "structure": {"cell": {"a": 13.591, "c": 3.597}, "sites": [["Co", "2c", 0, 0.5, 0], ["C", "4g", 0.243, 0.743, 0], ["C", "8i", 0.0901, 0.296, 0.1025], ["C", "8i", 0.1614, 0.223, 0.1103], ["N", "4g", 0.3882, 0.8882, 0], ["H", "4g", 0.1867, 0.6867, 0], ["H", "8i", 0.015, 0.281, 0.1841], ["Cl", "4h", 0.0861, 0.5861, 0.5], ["Cl", "8i", 0.1066, 0.87, 0.7389]], "relaxed_in": "r²SCAN+rVV10", "starting_structure": "a measured one from the Crystallography Open Database"}, "ground_state": {"method": "r²SCAN+rVV10", "program": "dft", "energy_above_hull_meV_per_atom": 232, "magnetic_order": "antiferromagnetic"}, "notes_on_the_results": {"notes": ["The mode of 17 cm⁻¹ at X is within the calculation's noise of zero, and so might be imaginary.", "The optical frequencies at Γ are without the shift of the longitudinal modes, which takes none above the highest.", "The zone's boundary is listed only where a wave doubles the cell. The softest mode there has 49% of its kinetic energy on Cl, 24% on C and 18% on Co, and moves the atoms mostly along c.", "A mode at Γ or on the zone's boundary is too soft, beside the calculation's noise, to be sure of its frequency or that it's real, so the displacements are unsettled and may be far off, and the sums at 50 to 200 K are less sure than the rest.", "The forces are those of its calculated antiferromagnetic order at 0 K.", "The remaining notes are on the crystal's structure and ground state.", "In its magnetic order, a distortion strains the crystal by up to 0.3% and shifts atoms by up to 0.03 Å, which is averaged out in the structure that is given."]}, "run_times": {"this_property": ["r²SCAN+rVV10 single point, 517 runs (spin-polarised): from 47 s (100 atoms, 24 k-points) to 10 min (200 atoms, 12 k-points) on 16 vCPUs, summing to 28 h.", "The DFT code, 159 runs: 1.9 to 11 min each on 16 vCPUs, summing to 12 h.", "PBEsol+U single point, 2 runs (100 atoms, 10 k-points, spin-polarised): 24 to 33 s each on 16 vCPUs (AMD EPYC).", "PBEsol+U search for the lowest filling of the orbitals (100 atoms, 4 k-points, spin-polarised, light settings): 3.1 min on 16 vCPUs (AMD EPYC).", "PBEsol+U relaxation, 2 runs (100 atoms, spin-polarised): 84 s (45 k-points, 2 steps) and 95 s (10 k-points, 10 steps) on 16 vCPUs (AMD EPYC).", "PBEsol+U single point with band energies, 2 runs (100 atoms, 45 k-points, spin-polarised): 2.3 min (bands at 23 k-points) and 3.3 min (bands at 15 k-points) on 16 vCPUs.", "PBEsol+U DFPT permittivity and Born charges with their ground state (100 atoms, 10 k-points, 12-point k-mesh for the field's response in a reduced basis, spin-polarised): 21 min on 32 vCPUs (Intel Xeon).", "A run, 3 runs: 4 to 50 s each on 4 vCPUs (Intel Xeon), summing to 60 s.", "Together these used 669 vCPU-hours."]}}